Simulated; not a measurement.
{"formula": "YIr3B2", "space_group": "P6/mmm", "property": "surface energy and work function", "of": {"face": "(0 0 0 1)", "terminations": ["YB2, with 3 Ir at 1.56 Å beneath it as cut", "3 Ir, with YB2 at 1.56 Å beneath it as cut"]}, "method": {"name": "r²SCAN on a slab", "program": "dft", "known_error": "In our r²SCAN tests, work functions were 0.2 eV too low on average and up to 0.7 (37 faces of 16 crystals), and five elements' mean surface energies within 21% of measurement; compounds' are untested."}, "notes": ["The surface stress is rough: in our test on one face of a metal, it went from 0.8 to 1.9 N/m with the mesh and the thickness.", "The cut breaks 23.4 Ir–B (2.22 Å), 23.4 Y–Ir (3.14 Å) and 3.9 Y–Y (3.12 Å) bonds per nm², for the two new faces together.", "The slab's two sides differ, so its energy and stress are their means, and any pair of numbers is in the order of the terminations.", "The slab is bare and stoichiometric. A learned potential (PET-OMat) chose its cut and starting positions, from which r²SCAN relaxed it, with its middle held. A reconstruction may have been missed, and no other thickness was tried.", "The values leave out spin–orbit coupling."], "structure": {"cell": {"a": 5.444, "c": 3.125}, "sites": [["Y", "1a", 0, 0, 0], ["Ir", "3g", 0.5, 0, 0.5], ["B", "2c", "1/3", "2/3", 0]], "relaxed_in": "r²SCAN", "starting_structure": "a measured one from the Crystallography Open Database", "slab": {"atoms": 30, "thickness_A": 15.6, "surface_cell": {"a": 5.44, "b": 5.44, "gamma": 120.0}}}, "values": {"mean_surface_energy_J_per_m2": 2.38, "work_function_eV": [2.8, 5.31], "mean_tensile_surface_stress_averaged_over_directions_N_per_m": 2.6, "outer_atoms_move_out_from_slab_middle_A": [{"B": -0.1, "Y": 0.21}, {"Ir": -0.25}]}, "ground_state": {"method": "r²SCAN", "program": "dft", "energy_above_hull_meV_per_atom": 13, "magnetic_order": "none"}, "notes_on_the_results": {"notes": ["Relaxing forms new B–B bonds of 1.84 Å.", "Another cut of this face gives 2.31 J/m².", "The remaining notes are on the crystal's structure and ground state.", "The crystal's relaxation began in space group C2/m with 6 atoms in the primitive cell, and ended within 0.03 Å of the higher symmetry of space group P6/mmm."]}, "run_times": {"this_property": ["The learned potential PET-OMat, first guess at the structure, which DFT may not use (6 atoms): 11 s on 4 vCPUs (Intel Xeon).", "The learned potential PET-OMat, screening and relaxations of candidate slabs, 4 runs (at most 112 atoms): from 49 s (1 face) to 3.6 min (11 faces) on 16 vCPUs, summing to 6.6 min.", "r²SCAN relaxation in a fixed cell, 5 runs (cell with vacuum): from 29 s (18 atoms, 84 k-points, 5 steps) to 2.1 min (60 atoms, 24 k-points, 8 steps) on 16 vCPUs (AMD EPYC), summing to 6.7 min.", "r²SCAN single point, 8 runs: from 12 s (6 atoms, 2,520 k-points) to 1.8 min (60 atoms, 60 k-points, cell with vacuum) on 16 vCPUs (AMD EPYC), summing to 8.0 min.", "r²SCAN single point, 2 runs (6 atoms): 18 s (2,100 k-points) and 45 s (2,250 k-points) on 4 vCPUs (AMD EPYC).", "Together these used 5.7 vCPU-hours.", "These runs were for 5 cuts of its faces together."]}}